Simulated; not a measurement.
{"formula": "Zr2Ni2Zn", "space_group": "Immm", "property": "relaxed structure and formation energy", "method": {"name": "r²SCAN", "program": "dft", "known_error": "On alloys and other crystals with few anions or none in our tests, it missed measured formation enthalpies by 0.05 eV per atom and volumes by 1.5% on average. Its competing phases and elements may have used any of our builds. Put on one zero, their energies agreed within 0.13 meV per atom in nine of ten, but about one magnetic run in fifty ended in another state."}, "notes": ["A learned potential took the relaxation's first steps, and DFT finished it. No distortion of lower symmetry was looked for, except any that an order of spins or orbitals brings, so the crystal may be unstable against one.", "The hull is built from a list of measured and predicted phases of these elements, in the same method. Most of those were relaxed by a learned potential and then loosely by DFT, which in a few left the potential's cell as it was.", "In our tests the cohesive energies of 22 transition metals missed by 0.4 eV per atom on average, and a compound carries its elements' errors in proportion.", "The states at the Fermi level are averaged over about 0.1 eV.", "The formation energy is relative to ω-Zr (lower in r²SCAN than its usual form), ferromagnetic fcc Ni and hcp Zn."], "structure": {"cell": {"a": 4.029, "b": 5.166, "c": 7.61}, "sites": [["Zr", "4i", 0, 0, 0.2966], ["Ni", "4g", 0, 0.27, 0], ["Zn", "2b", 0, 0.5, 0.5]], "relaxed_in": "r²SCAN", "before_relaxation": {"source": "a calculated one from the Alexandria database", "space_group": "Immm", "cell": {"a": 4.036, "b": 5.216, "c": 7.722}, "sites": [["Zr", "4i", 0, 0, 0.2957], ["Ni", "4g", 0, 0.2714, 0], ["Zn", "2b", 0, 0.5, 0.5]]}}, "values": {"formation_energy_eV_per_atom": -0.423, "energy_above_hull_meV_per_atom": 28, "cohesive_energy_eV_per_atom": 4.85, "band_gap_eV": 0.0, "states_at_fermi_level_per_eV_per_atom": 0.84, "unenhanced_sommerfeld_coefficient_mJ_per_K2_per_mol_of_atoms": 1.99, "density_g_per_cm3": 7.66, "volume_Å3_per_atom": 15.84, "magnetic_order": "none", "dimensions_of_bonding": 3, "is_polar": false, "nearest_neighbours_Å": {"Ni–Ni": 2.38, "Ni–Zn": 2.45, "Zr–Ni": 2.65}, "neighbours": {"Zr": "6 Ni (2 at 2.65 and 4 at 2.80 Å), 4 Zn (2 at 3.01 and 2 at 3.03 Å) and 5 Zr (1 at 3.10 and 4 at 3.35 Å)", "Ni": "2 Ni at 2.38 and 2.79 Å, 2 Zn at 2.45 Å and 6 Zr (2 at 2.65 and 4 at 2.80 Å)", "Zn": "4 Ni at 2.45 Å and 8 Zr (4 at 3.01 and 4 at 3.03 Å) [distorted icosahedron]"}, "lowest_mixture_of_other_formulas": [{"formula": "ZrNiZn", "space_group": "P-62m", "share_of_atoms": 0.6, "formation_energy_eV_per_atom": -0.448, "structure_is_from": "OQMD"}, {"formula": "ZrNi", "space_group": "Cmcm", "share_of_atoms": 0.4, "formation_energy_eV_per_atom": -0.456, "structure_is_from": "the Materials Project"}], "energy_above_that_mixture_meV_per_atom": 28}, "notes_on_the_results": {"notes": ["Another structure of this formula, one from OQMD in space group P4/mbm, lies 18 meV per atom below the crystal. That structure has a formation energy of −0.440 eV per atom and 16.0 Å³ per atom, and is listed with 10 atoms in its primitive cell. On its own mesh of k-points, that structure's gap is zero in r²SCAN.", "No lower state came from starting with parallel or opposed spins."]}, "run_times": {"relaxation_and_ground_state": ["The learned potential PET-OMat, first guess at the structure, which DFT may not use (5 atoms): 7 s on 4 vCPUs (AMD EPYC).", "r²SCAN single point, 14 runs: from 5 s (5 atoms, 576 k-points, light settings) to 47 s (10 atoms, 270 k-points, spin-polarised, light settings) on 4 vCPUs, summing to 4.4 min.", "r²SCAN single point, 3 runs (10 atoms, 288 k-points, spin-polarised, light settings): 8 to 10 s each on 16 vCPUs (AMD EPYC), summing to 27 s.", "r²SCAN relaxation (5 atoms, 576 k-points, 6 steps): 14 s on 4 vCPUs (AMD EPYC).", "r²SCAN single point with band energies (5 atoms, 576 k-points, bands at 476 k-points): 26 s on 4 vCPUs (Intel Xeon).", "Together these used 28 vCPU-minutes."]}}